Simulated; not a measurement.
{"formula": "Rb3U3VS8", "space_group": "R-3m", "property": "electric field gradients and quadrupole couplings", "method": {"name": "r²SCAN+rVV10", "program": "dft", "known_error": "In our tests on 74 crystals, none a known magnet or with a U, 83 quadrupole couplings lay typically 10% from the measured ones, but small ones can be far off, and in four salts with nearly degenerate d orbitals Fe's Mössbauer splittings were mostly 1.6 to 3 times too large."}, "notes": ["The gradients are for atoms at rest. Vzz is the tensor's principal value of largest size. A coupling is the size of eQVzz/h, for the isotope's tabulated quadrupole moment Q (Stone, IAEA, INDC(NDS)-0833, 2021). A site's number counts its element's sites in the structure's order.", "Spin–orbit coupling is left out, which can move the gradients at and beside U. In our tests it moved some heavy elements' by next to nothing, and Bi's in Bi₂Se₃ by over half.", "The gradients are those of the magnetic state, whose order, uneven filling of the orbitals or slight distortion can give a site a gradient or an asymmetry that the structure's symmetry forbids. Where it makes a site's atoms differ, the largest is given. An NQR line leaves out the hyperfine field of that order, which would split it.", "The remaining notes are on the crystal's structure and ground state.", "A partly filled 5f shell has several states in r²SCAN, and a calculation can end in one that is up to 0.1 eV per atom above the lowest, with another gap and another ranking of the magnetic orders.", "The ground state's moments on uranium are the spins alone, without the orbital moments that spin–orbit coupling brings. The real moments on uranium, and their order, may be quite different, or they may vanish.", "r²SCAN puts the filled 5f levels of uranium too high and the empty ones too low, which can close a gap, and then makes its magnetic order unreliable.", "Without a U, r²SCAN+rVV10 can turn an insulating sulfide or selenide with moments into a metal, as r²SCAN did GaV₄S₈ in our tests, though most such metals had no gap in HSE06 either.", "r²SCAN+rVV10 can give a metal moments that are too large, or that the real one lacks, and can choose the wrong order."], "caution": "Some of these results are doubtful; see the notes after them.", "structure": {"cell": {"a": 7.929, "c": 23.213}, "sites": [["Rb", "9d", 0.5, 0, 0.5], ["U", "9e", 0.5, 0, 0], ["V", "3a", 0, 0, 0], ["S", "6c", 0, 0, 0.2679], ["S", "18h", 0.1597, 0.8403, 0.0611]], "relaxed_in": "r²SCAN+rVV10", "starting_structure": "a calculated one from the Alexandria database"}, "values": {"sites": {"Rb": {"Vzz_1e21_V_per_m2": -7.01, "asymmetry": 0.45, "isotope": "87Rb", "quadrupole_coupling_size_MHz": 22.6, "highest_NQR_line_MHz": 11.7}, "U": {"Vzz_1e21_V_per_m2": null}, "V": {"Vzz_1e21_V_per_m2": -1.51, "asymmetry": 0.0, "Vzz_axis": "along c", "isotope": "51V", "quadrupole_coupling_size_MHz": 1.9, "highest_NQR_line_MHz": 0.408}, "S1": {"Vzz_1e21_V_per_m2": 0.65, "asymmetry": 0.0, "isotope": "33S", "quadrupole_coupling_size_MHz": 1.08, "highest_NQR_line_MHz": 0.542}, "S2": {"Vzz_1e21_V_per_m2": 2.53, "asymmetry": 0.01, "isotope": "33S", "quadrupole_coupling_size_MHz": 4.25, "highest_NQR_line_MHz": 2.12}}}, "ground_state": {"method": "r²SCAN+rVV10", "program": "dft", "energy_above_hull_meV_per_atom": 24, "magnetic_order": "ferromagnetic", "kind_of_order_is_decided_in_this_method": false}, "notes_on_the_results": {"notes": ["In 10²¹ V/m², Vzz comes out as +16.6 (asymmetry 0.02) at U. That isn't given as a value, since the f shell may be partly filled, and this calculation can't be relied on for which of its orbitals are filled.", "By Löwdin's projections, V's d orbitals hold 3.67 electrons, and dxy + dx²−y² − (dxz + dyz)/2 − dz² is −0.12, with z along the axis of Vzz. These counts move charge from anions to cations, so they compare only between sites with like neighbours, and to about 0.03 electron. A positive imbalance makes Vzz more positive, but uneven p orbitals, which aren't counted, often outweigh it.", "At Rb, S1 and S2, a coarser mesh of k-points may change the gradient by up to a quarter, or by 0.04 × 10²¹ V/m² where it is small.", "The remaining notes are on the crystal's structure and ground state.", "The magnetic order is undecided, since the lowest states are too close to rank with confidence."]}, "run_times": {"this_property": ["r²SCAN+rVV10 single point with electric field gradients, 2 runs (15 atoms, spin-polarised): 55 s (245 k-points) and 2.2 min (448 k-points) on 16 vCPUs.", "r²SCAN+rVV10 single point (15 atoms, 400 k-points, spin-polarised): 3.1 min on 16 vCPUs (Intel Xeon).", "Together these used 1.7 vCPU-hours."]}}